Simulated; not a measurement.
{"material": "amorphous Si₉₃La₇ oxide", "family": "silicate glasses and oxynitrides", "design": {"base": "Si", "second": "La", "second_percent": 7, "third": null, "third_percent": 0, "fourth": null, "fourth_percent": 0, "nitrogen": 0}, "nominal_atomic_percent": {"La": 2.36, "O": 66.27, "Si": 31.37}, "method": "One cell of this glass, which learned potentials quenched from the melt and DFT then relaxed. One cell's values scatter about the glass's. Springs kept the hot anions from pairing. So fast a quench leaves more disorder than a real glass has, and the composition may really crystallise or unmix. VASP then calculated the cells in r²SCAN+rVV10 at one k-point, without spin. A cell counts as relaxed if no force is over 0.15 eV/Å. A learned potential proposes how the ions follow a strain or a field, and directions in which it slides are pinned. That can leave one cell's modulus a fifth too high. The moduli are Voigt's averages, an upper bound. Neighbours are counted within 1.32 times the cation's usual distance to its three nearest anions, and their means are over the cations. The mean bond length averages each kind of bond's median. The formation energy is from the elements' crystals and molecules, whose runs had their own cutoff and k-meshes, with no correction. ε∞ and the Born charges are plain r²SCAN's. The spectrum is VASP's r²SCAN+U, with a U of 3 eV on La's 4f shell, in Dudarev's form. It is of independent electrons on a 2×2×2 mesh, with the empty bands raised by HSE06's shift from r²SCAN+U's levels. Tauc's line is fitted where α is 30,000 to 200,000 per cm, and no gap is given where it ends well below the cells' lowest transitions. The index is at 633 nm, from ε∞ in a finite field, with that spectrum's dispersion.", "check_against_measurements": {"summary": "Against measurements on dense films and bulk glasses of oxides and oxynitrides, this method's mean error, and its root-mean-square error in a change, were: density 1% low and 5% (45 cases); Young's modulus 18% low and 21% (29 cases); index 1% high and 3% (34 cases); dielectric constant κ 3% low and 37% (76 cases); Tauc gap 13% low and 23% (31 cases, and 1 with no value). Over amorphous materials of all sorts, they were 1% high and 2% for 50 bond lengths, and 1% high and 13% for 53 coordination numbers. No formation energy or thermal conductivity was compared. Those cases had no U on La, so the Tauc gap and the index with it haven't been compared with measurements.", "properties": {"density": {"bar": "met", "least_change_taken_as_resolved": "12%"}, "Young's modulus": {"bar": "missed, with an error in a change of 21% (23% among films), against a bar of 11% and 64% for predicting no change", "least_change_taken_as_resolved": "26%"}, "refractive index": {"bar": "missed, with an error in a change of 4.1% among films, against a bar of 3.5% and 19% for predicting no change", "least_change_taken_as_resolved": "7%"}, "dielectric constant κ": {"bar": "missed, with an error in a change of 37% (45% among films), against a bar of 15% and 90% for predicting no change", "least_change_taken_as_resolved": "45%"}, "Tauc gap": {"bar": "missed, with an error in a change of 23%, against a bar of 9% and 39% for predicting no change", "least_change_taken_as_resolved": "26%"}, "mean bond length": {"bar": "missed, with an error in a change of 2.7% among films, against a bar of 2% and 22% for predicting no change", "least_change_taken_as_resolved": "4%"}, "mean coordination number": {"bar": "missed, with an error in a change of 13% (15% among films), against a bar of 10% and 69% for predicting no change", "least_change_taken_as_resolved": "17%"}}}, "atoms_in_the_cell": {"La": 4, "O": 66, "Si": 30}, "density_g_per_cm3": 2.848, "youngs_modulus_gpa": 58.902, "mean_coordination": 4.235, "mean_bond_length_angstrom": 1.763, "formation_energy_ev_per_atom": -3.072, "static_dielectric_constant": 8.161, "refractive_index": 1.557, "tauc_gap_ev": 6.753, "bulk_modulus_gpa": 29.669, "shear_modulus_gpa": 25.191, "electronic_dielectric_constant": 2.394, "hse06_gap_between_levels_at_gamma_ev": 5.956, "failures": [], "structure_from_the_learned_potential": {"cubic_cell_side_angstrom": 11.389, "positions_angstrom": {"La": [[3.745, 9.556, 4.73], [4.81, 9.7, 0.902], [0.088, 10.95, 6.028], [4.097, 10.806, 8.58]], "O": [[0.493, 10.876, 1.876], [1.826, 3.786, 0.423], [0.473, 5.212, 7.49], [3.155, 9.034, 7.021], [2.43, 3.505, 8.049], [4.332, 2.34, 9.391], [3.178, 4.726, 3.737], [3.949, 5.185, 1.237], [0.317, 9.52, 8.652], [1.31, 7.348, 6.104], [7.631, 3.164, 7.461], [8.379, 1.459, 5.727], [1.813, 7.398, 8.661], [7.472, 7.525, 10.035], [11.004, 5.125, 11.357], [5.767, 1.588, 6.452], [8.532, 7.352, 6.054], [10.675, 7.337, 7.756], [5.914, 6.926, 8.037], [0.404, 0.585, 8.746], [9.789, 9.711, 6.574], [8.101, 3.749, 9.928], [3.495, 4.821, 10.065], [4.333, 2.81, 2.322], [3.801, 2.939, 5.565], [10.938, 2.911, 1.409], [6.002, 2.969, 11.348], [8.359, 3.178, 1.045], [8.537, 7.242, 1.057], [5.424, 9.154, 9.432], [1.709, 10.636, 4.184], [6.829, 1.491, 9.355], [2.915, 0.451, 1.981], [6.816, 3.416, 4.937], [9.39, 1.703, 8.841], [2.856, 9.342, 2.256], [8.064, 5.583, 4.2], [11.017, 10.67, 10.885], [5.662, 9.726, 3.155], [7.722, 9.427, 5.019], [11.21, 7.567, 10.375], [3.6, 6.415, 6.879], [11.132, 7.279, 1.543], [4.298, 0.876, 4.13], [4.939, 4.463, 7.913], [2.137, 2.32, 3.641], [0.014, 2.801, 10.171], [7.445, 0.211, 3.68], [0.011, 2.659, 7.458], [3.321, 0.462, 6.567], [5.818, 5.728, 5.689], [10.151, 0.087, 4.394], [9.578, 0.72, 1.142], [5.549, 10.543, 5.57], [1.892, 6.398, 0.174], [6.98, 5.396, 0.233], [2.297, 10.603, 10.042], [5.741, 4.964, 3.144], [9.686, 9.517, 1.553], [10.526, 6.03, 5.295], [7.487, 9.011, 7.764], [9.133, 2.198, 3.281], [5.064, 0.35, 10.914], [5.931, 7.814, 0.762], [9.491, 7.679, 3.509], [1.361, 3.879, 5.571]], "Si": [[10.525, 10.793, 1.035], [2.529, 7.574, 7.212], [0.276, 6.593, 0.189], [9.486, 2.244, 1.719], [0.742, 10.685, 9.717], [3.808, 3.789, 8.854], [7.132, 2.398, 6.133], [1.123, 3.797, 7.161], [4.326, 4.428, 2.598], [5.554, 1.757, 10.364], [7.185, 7.021, 0.18], [8.396, 8.938, 6.412], [8.806, 0.922, 4.242], [1.907, 10.616, 2.562], [9.683, 7.939, 1.924], [4.326, 1.377, 5.721], [5.118, 5.886, 7.139], [9.128, 6.677, 4.727], [0.277, 7.926, 8.888], [6.574, 8.185, 8.842], [10.971, 1.97, 8.869], [6.6, 10.357, 4.337], [2.599, 3.511, 4.644], [6.614, 4.948, 4.51], [7.365, 3.873, 11.373], [7.993, 2.522, 8.891], [3.436, 1.616, 2.948], [0.232, 3.638, 0.152], [11.387, 6.466, 6.581], [2.807, 5.058, 0.115]]}}, "structure_relaxed_by_dft": {"cubic_cell_side_angstrom": 11.269, "positions_angstrom": {"La": [[3.723, 8.814, 4.459], [4.539, 9.545, 0.562], [0.203, 10.763, 5.976], [4.235, 10.71, 8.125]], "O": [[0.47, 10.829, 2.065], [1.843, 3.77, 0.375], [0.359, 5.079, 7.467], [2.902, 9.068, 6.857], [2.393, 3.464, 7.887], [4.308, 2.344, 9.25], [3.064, 4.751, 3.516], [3.992, 5.176, 1.093], [0.348, 9.446, 8.597], [1.244, 7.202, 6.058], [7.573, 3.141, 7.431], [8.284, 1.387, 5.752], [1.768, 7.295, 8.607], [7.45, 7.512, 10.0], [10.877, 5.097, 11.265], [5.664, 1.556, 6.41], [8.347, 7.312, 6.032], [10.505, 7.244, 7.748], [5.97, 6.816, 7.964], [0.612, 0.6, 8.714], [9.727, 9.58, 6.585], [8.146, 3.615, 9.897], [3.439, 4.853, 9.839], [4.249, 2.775, 2.171], [3.801, 3.112, 5.404], [10.857, 2.878, 1.414], [5.967, 2.92, 11.222], [8.264, 3.195, 1.17], [8.425, 7.149, 1.163], [5.274, 8.98, 9.356], [1.884, 10.318, 4.211], [6.784, 1.417, 9.241], [2.956, 0.34, 1.988], [6.761, 3.389, 4.918], [9.353, 1.564, 8.732], [2.712, 9.088, 2.113], [7.969, 5.571, 4.092], [11.166, 10.602, 10.874], [5.5, 9.54, 3.164], [7.553, 9.456, 5.095], [11.046, 7.559, 10.35], [3.64, 6.557, 6.752], [11.031, 7.2, 1.636], [4.35, 0.98, 4.104], [4.874, 4.436, 7.719], [2.121, 2.275, 3.577], [0.012, 2.819, 10.018], [7.212, 0.244, 3.743], [0.02, 2.519, 7.284], [3.131, 0.778, 6.555], [5.743, 5.75, 5.543], [10.007, 11.224, 4.393], [9.486, 0.73, 1.092], [5.197, 10.223, 5.575], [1.881, 6.39, 0.169], [6.913, 5.342, 0.202], [2.506, 10.362, 9.885], [5.679, 4.876, 3.057], [9.607, 9.435, 1.488], [10.337, 5.95, 5.279], [7.38, 9.021, 7.772], [9.069, 2.098, 3.319], [5.004, 0.33, 10.766], [5.814, 7.731, 0.774], [9.386, 7.729, 3.565], [1.309, 3.928, 5.438]], "Si": [[10.484, 10.718, 1.067], [2.436, 7.563, 7.154], [0.264, 6.558, 0.25], [9.404, 2.221, 1.76], [0.944, 10.558, 9.647], [3.762, 3.765, 8.683], [7.056, 2.364, 6.113], [1.071, 3.721, 7.022], [4.277, 4.384, 2.451], [5.501, 1.73, 10.228], [7.102, 6.962, 0.239], [8.293, 8.904, 6.418], [8.672, 0.82, 4.264], [1.923, 10.42, 2.583], [9.584, 7.893, 1.968], [4.207, 1.528, 5.648], [5.103, 5.878, 7.024], [8.982, 6.66, 4.71], [0.235, 7.862, 8.853], [6.519, 8.1, 8.808], [10.926, 1.898, 8.754], [6.346, 10.252, 4.373], [2.536, 3.561, 4.49], [6.547, 4.894, 4.417], [7.328, 3.82, 0.022], [7.983, 2.429, 8.821], [3.441, 1.574, 2.896], [0.24, 3.612, 0.142], [11.191, 6.354, 6.573], [2.795, 5.054, 0.032]]}}, "run_times": ["melt and quench on the learned potential PET-MAD-S 1.6, 6 runs (98 to 101 atoms): 2,945 to 5,083 s each on 4 vCPUs (AMD EPYC, Intel Xeon).", "r²SCAN+rVV10 relaxation in VASP, 6 runs (98 to 101 atoms): 247 to 1,398 s each on 16 vCPUs (AMD EPYC, Intel Xeon).", "r²SCAN response to a field in VASP, 4 runs (98 to 101 atoms): 908 to 2,475 s each on 16 vCPUs (AMD EPYC, Intel Xeon).", "r²SCAN+rVV10 force constants in VASP, 4 runs (98 to 101 atoms): 487 to 1,008 s each on 16 vCPUs (AMD EPYC, Intel Xeon).", "r²SCAN+rVV10 elastic constants in VASP, 6 runs (98 to 101 atoms): 761 to 1,319 s each on 16 vCPUs (AMD EPYC, Intel Xeon).", "HSE06 levels in VASP, 4 runs (98 to 101 atoms): 157 to 538 s each on 16 vCPUs (AMD EPYC, Intel Xeon).", "r²SCAN+U levels in VASP, 4 runs (98 to 101 atoms): 127 to 235 s each on 4 vCPUs (AMD EPYC).", "r²SCAN+U optical spectrum in VASP, 4 runs (98 to 101 atoms): 412 to 679 s each on 16 vCPUs (AMD EPYC, Intel Xeon)."]}